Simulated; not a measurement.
{"property": "capture of carriers at a defect's level", "host": "Hf₀.₅Zr₀.₅O₂ in hafnia's polar orthorhombic form, with Hf and Zr in alternate (001) planes", "formula": "HfZrO4", "space_group": "Pc", "defect": "C on a site of O next to Ga on a site of Hf", "symbol": "C_O–Ga_Hf", "level": "(+3/+2)", "lies_on": "site 4 of O's 4 kinds (2 Hf and 2 Zr at a mean 2.19 Å in the crystal)", "method": "Every value is calculated by DFT, and not measured, in our plane-wave PAW DFT code. Each is under its method's name: the screened hybrid HSE06; DD-r²SCAN, which is r²SCAN with a share of 1/ε∞ = 0.205 of unscreened exact exchange; the middle-range hybrid HISS; or plain r²SCAN, whose gap is too narrow. The cell has 144 sites, on r²SCAN's lattice, with one mean-value k-point and smooth cutoffs centred on 510 eV (HSE06 and HISS) and 540 eV (DD-r²SCAN and r²SCAN). Each charge's start came from a search of many sites, shapes and spins in r²SCAN and HSE06, on an earlier build. HSE06 relaxed those starts. To find two states that a downhill path joins, one charge's structure is then given the other charge and relaxed. Each method relaxed both states at those spins, and followed each along the line through the minima, with closed shells kept unpolarised. Lower electronic states were searched for at both minima's structures, and not at the other points. The points take a looser SCF tolerance than the default, which moved a test's energy by under 0.2 meV. Where the carrier leaves its orbital on the defect, the difference of the two curves is extended as a straight line. Levels have Kumagai and Oba's correction (Phys. Rev. B 89, 195205), and count from that method's own band edges. The ions beyond the cell are added, as a second vibration that a point charge displaces, to the relaxation energies, Huang–Rhys factors, light, barriers and cross-sections. Cross-sections follow Alkauskas, Yan and Van de Walle (Phys. Rev. B 90, 075202), on each method's anharmonic curves. All take HSE06's electron–phonon coupling with the bands within 26 meV of the edge, uncorrected for the cell's charge, and a point charge's Sommerfeld factor at HSE06's harmonic mean mass. That analysis is by our own code. There is no spin–orbit coupling, dispersion term, vibrational entropy or narrowing of the gap by vibrations.", "lab_check": {"result": "This kind missed most of the marks that were set before it was compared with measurements. Only its levels passed. The figures are HSE06's, mostly for Si, Ge and GaN, and no gate oxide or silicon nitride was checked.", "levels": "Passed in HSE06 and DD-r²SCAN, and missed in the other two. 55 of 57 were found, and missed by 0.13 eV on average (10% of the gap), and by up to 0.67. DD-r²SCAN's missed by 0.13, HISS's by 0.18 and r²SCAN's by 0.28. Differences within a host missed by 0.14 eV, which is 90% of their mean size, though those over 0.2 eV had the right sign in 93% of pairs. The only three in oxides (Ga₂O₃ and ZnO) were all about 0.4 eV too shallow (34 to 71% of their depth). HSE06's gaps of GaN and AlN are 8% too narrow, and the other hybrids' 5 to 16% too wide. Oxides' gaps may be further off.", "relaxation_energies": "Missed. 20 were too large by 0.17 eV on average (53% of the measured mean), as an offset and not a factor, and the other hybrids' were larger still. In GaN about 0.07 eV of that comes from how the measured ones are defined. Changes within a host were good to 28%, and those over 0.1 eV had the right sign in 96% of pairs. Ten phonon energies were 37% too low, largely as they leave out the ions beyond the cell.", "light": "Missed. All 16 energies were too low, by 0.45 eV on average (17%; DD-r²SCAN's missed by 12% and HISS's by 11%) and by up to 1.3 in ZnO, though changes over 0.2 eV within a host all had the right sign. Ten widths in GaN were within 11% on average, but their order was unreliable.", "cross_sections": "Missed badly. 30 of 44 got a value. The 16 that release under three times their relaxation energy were off by a median factor of 10, and by up to 10⁵. The other 14 were off by a median factor of about 6,000, and by up to 10¹⁰ or more, nearly all too low, as were all 7 at attractive centres.", "barriers": "Missed. The cross-sections' own had a value for only 11, which missed by 0.02 eV on average, or as much as their size. Of the 16 classical barriers on the curves, 8 were under 0.1 eV, and the rest were 0.12 to 2.3 eV. So a high barrier or a small cross-section here doesn't show that the real capture is slow."}, "known_error": "A random sample, of 69 levels of 25 defects, was repeated in HSE06 in a cell about twice as large, at one k-point. In gaps over 2 eV the levels moved by 0.3% of the gap on average, the relaxation energies by 1.5% of their mean and the barriers by 5% of theirs. In narrower gaps those were 1.3%, 7% and 27%, the last mostly in a few cases. Cross-sections typically moved under twofold, but at worst by over 10⁵ (in Ge). By the later, fuller set of those repeats, about one in nine distances between the minima, and one in seven Huang–Rhys factors, moved by 10% or more. Searching 26 crossings in all coordinates changed their barriers by about 20% of their mean, and lowered 5 by over 0.1 eV. In a small cell, VASP's HSE06 repeated 172 sums of the two relaxation energies to 0.3% of their mean in the wider gaps, and to 0.5% in the narrower. In one more it ended in another electronic state, and was 55% higher. A barrier that rests on an extended curve is rough. Searching 61 defects again, with three times the random moves, found a lower state at 7 of their 183 stable charges (4%).", "definitions": "Q is the mass-weighted distance along the straight line from the higher charge's minimum (x = 0) to the lower's (x = 1). A charge's relaxation energy is its energy at the other's structure above its own minimum. Its phonon energy is from the cell's curvature along Q about that minimum, and its Huang–Rhys factor counts the phonons in its relaxation. A barrier on the curves is the least classical energy at which the two states meet, with the carrier at its band's edge. Tunnelling or a crossing off the line can make a real activation energy far lower, and a repulsive centre's field adds to it. Marcus's is (released − λ)²/4λ, for the mean relaxation energy λ, where the two are within twofold. A capture is inverted if it releases more than the final charge's relaxation energy. Light's energies are vertical ones, between the level and that band's edge. They're given where they lie in the gap and both charges keep the carrier on the defect, and don't show that it glows. A width is at half height, for a Gaussian. It takes one vibration along the line for all those in the cell, and so is narrower than they would give wherever soft and stiff ones both take part. A cross-section is for direct capture by many phonons alone, into one final structure, and is the coefficient over √(3kT/m), with the density-of-states mass. It leaves out capture through excited or hydrogen-like states, other vibrations, Auger capture and light, so a real one can be far larger. The carrier is taken to be in its band, though many oxides trap holes by themselves. A host's atom between the sites, with an empty site beside it, has sometimes just swung aside by about 1 Å, with its bonds whole. A small v is a vacancy.", "notes_with_values_in_HSE06_unless_they_name_another_method": ["In this host HSE06 traps a hole with no defect, about 0.35 eV from its band's edge. So a defect binds one only by as much as its level is deeper than that.", "Some of these results are doubtful; see the notes after them."], "band_gap_eV": {"HSE06": 5.62, "DD-r²SCAN": 6.33, "HISS": 6.49, "r²SCAN": 4.47}, "level_above_valence_band_eV": {"HSE06": 3.14, "DD-r²SCAN": 3.42, "HISS": 3.7, "r²SCAN": 2.24}, "distance_between_the_minima_u½Å": {"HSE06": 4.01, "DD-r²SCAN": 3.91, "HISS": 3.84, "r²SCAN": 4.05}, "longest_move_of_an_atom_Å": {"HSE06": 0.36, "DD-r²SCAN": 0.36, "HISS": 0.35, "r²SCAN": 0.36}, "part_of_each_relaxation_energy_from_ions_beyond_the_cell_eV": 0.29, "states": [{"charge": 3, "net_spin_μB": 0, "structure_in_HSE06": "One C lies between the sites, with 2 O at 1.27 to 1.29 Å, 1 Ga at 1.95 Å and 1 Zr at 2.75 Å. One Ga lies 0.63 Å from a 7-fold site of Hf, with 4 O at 1.83 to 2.03 Å and 1 C at 1.95 Å. A 4-fold site of O is empty, 2.08 Å from the C and 2.53 Å from the Ga. Those two atoms are 1.95 Å apart. Of the host's other atoms, these have drawn together: O–Zr from 3.23 to 2.32 Å and Zr–O from 3.23 to 2.34 Å.", "relaxation_energy_eV": {"HSE06": 1.76, "DD-r²SCAN": 1.8, "HISS": 1.91, "r²SCAN": 1.6}, "phonon_energy_meV": {"HSE06": 29, "DD-r²SCAN": 30, "HISS": 32, "r²SCAN": 28}, "Huang_Rhys_factor": {"HSE06": 53.0, "DD-r²SCAN": 53.0, "HISS": 55.0, "r²SCAN": 50.0}}, {"charge": 2, "net_spin_μB": 1, "structure_in_HSE06": "One C lies between the sites, with 2 O at 1.34 to 1.38 Å, 1 Ga at 1.95 Å and 2 Zr at 2.67 to 2.74 Å. One Ga lies 0.55 Å from a 7-fold site of Hf, with 4 O at 1.84 to 2.03 Å and 1 C at 1.95 Å. A 4-fold site of O is empty, 1.76 Å from the C and 2.47 Å from the Ga. Those two atoms are 1.95 Å apart. Of the host's other atoms, these have drawn together: O–Zr from 3.23 to 2.69 Å and Zr–O from 3.23 to 2.70 Å.", "relaxation_energy_eV": {"HSE06": 1.49, "DD-r²SCAN": 1.56, "HISS": 1.65, "r²SCAN": 1.39}, "phonon_energy_meV": {"HSE06": 27, "DD-r²SCAN": 29, "HISS": 30, "r²SCAN": 26}, "Huang_Rhys_factor": {"HSE06": 47.0, "DD-r²SCAN": 48.0, "HISS": 49.0, "r²SCAN": 46.0}}], "electron_capture": {"reaction": "C_O–Ga_Hf(+3) + e⁻ → C_O–Ga_Hf(+2)", "centre": "attractive", "energy_released_eV": {"HSE06": 2.48, "DD-r²SCAN": 2.91, "HISS": 2.79, "r²SCAN": 2.22}, "barrier_rests_on_an_extended_curve_in": "DD-r²SCAN, HISS and r²SCAN", "Marcus's_barrier_eV": {"HSE06": 0.11, "DD-r²SCAN": 0.23, "HISS": 0.14, "r²SCAN": 0.09}, "emitted_light_eV": {"HSE06": 0.99, "DD-r²SCAN": 1.35, "HISS": 1.14, "r²SCAN": 0.83}, "its_width_at_0_K_eV": {"HSE06": 0.49, "DD-r²SCAN": 0.51, "HISS": 0.53, "r²SCAN": 0.48}, "absorbed_light_that_frees_the_carrier_eV": {"HSE06": 4.24, "DD-r²SCAN": 4.71, "HISS": 4.7, "r²SCAN": 3.82}, "doubts_on_the_cross_section": "An attractive centre often captures much faster through its hydrogen-like states.", "direct_multiphonon_cross_section_at_300_K_cm²": {"HSE06": 5e-16, "DD-r²SCAN": 4.3e-18, "HISS": 1.3e-16, "r²SCAN": 4.4e-15}, "its_range_among_the_hybrids_in_decades": 2.1, "in_HSE06": {"coupling_eV_per_u½Å": 0.019, "coupling_taken_at": "C_O–Ga_Hf(+2)", "Sommerfeld_factor_at_300_K": 28.0, "coefficient_at_300_K_cm³_per_s": 4.3e-09, "cross_section_cm²": {"150 K": 3.3e-16, "450 K": 9.8e-16}, "its_activation_energy_near_300_K_eV": 0.03}}, "hole_capture": {"reaction": "C_O–Ga_Hf(+2) + h⁺ → C_O–Ga_Hf(+3)", "centre": "repulsive", "energy_released_eV": {"HSE06": 3.14, "DD-r²SCAN": 3.42, "HISS": 3.7, "r²SCAN": 2.24}, "barrier_on_the_curves_eV": {"r²SCAN": 0.09}, "Marcus's_barrier_eV": {"HSE06": 0.35, "DD-r²SCAN": 0.45, "HISS": 0.52, "r²SCAN": 0.09}, "emitted_light_eV": {"HSE06": 1.38, "DD-r²SCAN": 1.62, "HISS": 1.79, "r²SCAN": 0.65}, "its_width_at_0_K_eV": {"HSE06": 0.58, "DD-r²SCAN": 0.59, "HISS": 0.62}, "absorbed_light_that_frees_the_carrier_eV": {"HSE06": 4.63, "DD-r²SCAN": 4.98, "HISS": 5.36, "r²SCAN": 3.64}, "direct_multiphonon_cross_section_at_300_K_cm²": {"HSE06": 9.1e-24, "DD-r²SCAN": "under 1e-24", "HISS": "under 1e-24", "r²SCAN": 5.7e-21}, "in_HSE06": {"coupling_eV_per_u½Å": 0.0015, "coupling_taken_at": "C_O–Ga_Hf(+3)", "Sommerfeld_factor_at_300_K": 0.00048, "coefficient_at_300_K_cm³_per_s": 6.7e-17, "cross_section_cm²": {"150 K": "under 1e-24", "450 K": 1.6e-22}, "its_activation_energy_near_300_K_eV": 0.18}}, "agreement_between_methods": {"the_level_lies": {"in the gap's upper half": "HSE06, DD-r²SCAN, HISS and r²SCAN"}, "the_lower_barrier_on_the_curves_is": {"neither, within 0.05 eV or both too high": "HSE06", "the hole's": "DD-r²SCAN and r²SCAN", "the electron's": "HISS"}, "the_electron's_capture_is": {"inverted": "HSE06, DD-r²SCAN, HISS and r²SCAN"}, "the_hole's_capture_is": {"inverted": "HSE06, DD-r²SCAN, HISS and r²SCAN"}, "range_of_λ_among_the_hybrids_as_percent_of_its_mean": 9}, "atoms_in_HSE06": {"orbital_that_takes_the_carrier": "By Löwdin's projections at x = 0.5 and one k-point, which can make like atoms differ, it has 40% on C1 (mostly p), 14% on Zr2 (mostly d), 11% on O1 (mostly p) and 10% on O2 (mostly p), and 2% on the half of the atoms that is furthest from the defect.", "bonds_and_near_distances_that_change_most_Å_from_+3_to_+2": ["Zr2–C1 3.150 → 2.674", "O12–Zr3 2.323 → 2.692", "Zr2–O11 2.341 → 2.696", "Zr3–O2 2.439 → 2.257", "Zr2–O2 2.579 → 2.410", "O2–C1 1.288 → 1.381"], "columns": "atom | place at x = 0, in Å from the defect's middle | move to x = 1, in Å | moments at x = 0 and 1, in μB | Bader charges likewise", "nearest_atoms": ["C1 | 0.83 -0.21 0.60 | -0.26 0.22 0.12 | 0.00 0.39 | 1.27 0.66", "Ga1 | 0.23 -0.45 -1.24 | 0.02 0.03 0.09 | 0.00 0.06 | 1.90 1.87", "O1 | 0.93 -1.12 1.46 | -0.10 0.08 0.04 | 0.00 0.14 | -1.32 -1.30", "O2 | 1.60 0.81 0.80 | 0.03 0.09 0.02 | 0.00 0.11 | -1.34 -1.30", "O3 | -0.64 -2.04 -1.50 | 0.02 0.02 0.03 | 0.00 0.01 | -1.35 -1.35", "O4 | -1.30 0.67 -1.76 | 0.00 0.01 -0.04 | 0.00 0.00 | -1.39 -1.39", "O5 | 1.37 1.02 -1.88 | 0.01 0.01 0.01 | 0.00 0.01 | -1.38 -1.38", "O6 | 2.00 -1.41 -1.46 | 0.00 0.02 0.02 | 0.00 0.01 | -1.34 -1.35", "O7 | -3.35 0.84 0.63 | -0.04 0.02 0.00 | 0.00 0.00 | -1.38 -1.39", "Hf1 | -2.34 2.15 -0.62 | 0.00 -0.03 -0.03 | 0.00 0.01 | 2.77 2.76", "O8 | -1.18 0.75 2.99 | -0.07 -0.04 0.09 | 0.00 0.02 | -1.41 -1.41", "O9 | -1.61 2.93 1.20 | -0.05 -0.03 -0.02 | 0.00 0.01 | -1.39 -1.39", "Zr1 | -2.67 -0.48 2.06 | -0.01 0.02 -0.01 | 0.00 0.01 | 2.73 2.73", "O10 | -1.65 -1.94 1.08 | -0.04 -0.01 0.03 | 0.00 0.00 | -1.36 -1.36", "Zr2 | 0.22 2.34 2.34 | -0.07 -0.13 -0.16 | 0.00 0.13 | 2.70 2.67", "Zr3 | 2.99 -0.54 2.28 | -0.12 0.10 -0.13 | 0.00 0.01 | 2.73 2.73", "O11 | 1.84 3.54 3.53 | 0.11 0.08 0.08 | 0.00 0.00 | -1.40 -1.39", "O12 | 4.52 -1.80 3.50 | 0.09 -0.10 0.10 | 0.00 0.00 | -1.40 -1.40"]}, "curves_in_HSE06": {"columns": "x | Q in u½Å | the cell's energy in eV above its own minimum, of C_O–Ga_Hf(+3) | of C_O–Ga_Hf(+2). Brackets mark a point that the curve leaves out, as one charge's electrons are changing their state there or before it, and a dash one that wasn't obtained.", "points": ["-1.11 | -4.45 | 2.645 | –", "-0.85 | -3.40 | 1.433 | –", "-0.58 | -2.32 | 0.623 | (2.639)", "-0.30 | -1.19 | 0.155 | 1.898", "0.00 | 0.00 | 0.000 | 1.203", "0.25 | 1.00 | 0.100 | 0.712", "0.50 | 2.00 | 0.389 | 0.331", "0.75 | 3.00 | 0.850 | 0.086", "1.00 | 4.01 | 1.472 | 0.000", "1.32 | 5.29 | 2.484 | 0.156", "1.63 | 6.51 | 3.639 | 0.618", "1.92 | 7.71 | 4.951 | 1.426", "2.22 | 8.88 | (6.436) | 2.644"]}, "host_crystal": {"primitive_cell_Å": ["0.0000 5.0511 0.0000", "-0.0077 0.0000 5.0781", "5.2654 0.0000 -0.0080"], "supercell_matrix": [[-2, 1, -1], [1, -2, -1], [-1, -2, 1]], "nearest_image_Å": 12.5, "means_over_directions_in_r²SCAN": {"optical_permittivity": 4.88, "static_permittivity": 23.6, "mean_longitudinal_optical_phonon_meV": 83}, "masses_of_one_band_and_valley_in_HSE06": {"electron": {"density_of_states": 1.8, "harmonic_mean": 1.8}, "hole": {"density_of_states": 2.5, "harmonic_mean": 1.7}}}, "notes_on_the_results": {"notes_with_values_in_HSE06_unless_they_name_another_method": ["This C_O–Ga_Hf(+3) lies 0.15 eV above the lowest that was found at that charge, which lies on site 1 of O's 4 kinds (1 Hf and 2 Zr at a mean 2.11 Å in the crystal). The level between the two charges' lowest states, which needs a change of site, is at 3.29 eV from the valence band's edge.", "In C_O–Ga_Hf(+3), C has left its site.", "In C_O–Ga_Hf(+2), C has left its site.", "C_O–Ga_Hf(+2) is never the lowest charge (a negative U), by at least 0.22 eV: +3 and +1 are equal at 3.07 eV from the valence band's edge, though their lowest states and its own aren't all on one kind of site."]}, "run_times": ["HSE06 relaxation and search for lower electronic states in our DFT code, 4 runs (144 atoms): 30 to 34 s each on one H100.", "HSE06 in our DFT code: both charges' relaxations, the points of both curves, and the searches for lower electronic states (144 atoms): 258 s on one H100.", "HSE06 relaxation of the perfect supercell, and band edges in the primitive cell, in our DFT code (144 atoms): 24 s on one H200.", "HSE06 electron–phonon couplings with the band edges in our DFT code (144 atoms): 133 s on one H100.", "DD-r²SCAN in our DFT code: both charges' relaxations, the points of both curves, and the searches for lower electronic states (144 atoms): 241 s on one H100.", "DD-r²SCAN relaxation of the perfect supercell, and band edges in the primitive cell, in our DFT code (144 atoms): 24 s on one H200.", "HISS in our DFT code: both charges' relaxations, the points of both curves, and the searches for lower electronic states (144 atoms): 387 s on one H100.", "HISS relaxation of the perfect supercell, and band edges in the primitive cell, in our DFT code (144 atoms): 34 s on one H200.", "r²SCAN in our DFT code: both charges' relaxations, the points of both curves, and the searches for lower electronic states (144 atoms): 994 s on 32 vCPUs (Intel Xeon 6975P-C).", "r²SCAN relaxation of the perfect supercell, and band edges in the primitive cell, in our DFT code (144 atoms): 17 s on 32 vCPUs (AMD EPYC)."]}